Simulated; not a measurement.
{"formula": "Ge4SeS3", "space_group": "P-1", "property": "a dopant's or impurity's charge states, levels and formation energy", "of": {"defect": "I on Se's site"}, "series": ["Guests on Se's site in Ge4SeS3 (P-1)", "I on Se's site in different crystals"], "results": {"r²SCAN+rVV10": {"method": {"name": "r²SCAN+rVV10 supercell at one k-point, searched from several starting structures in PBEsol, corrected for its size, and set against HSE06's band edges, with the energies of the states that are stable or nearly so from a larger supercell of 144 atoms at four k-points", "program": "VASP 6.6.1 for the supercells and the alignment of the band edges, and our DFT code for the host's permittivities, gap in HSE06 and competing phases, with our own scripts for the search, the relaxations and the size correction", "known_error": "As it's run here, 16 levels of single donors were 0.12 eV from measured ones on average, or 39% of their mean depth. It gave no value for 4 more, which may be the harder ones. The tests of the method as it's run here weren't blind: the calculation, and our rules for which values count, were refined after results on those cases had been seen, though nothing was fitted to them. With earlier builds and no larger supercell, a blind test missed our pass mark on 20 donors, whose depths were 0.15 eV from measured ones on average (75% of the mean depth). Formation energies were checked only for 8 interstitial 3d metals in Si, and were 0.43 eV (16%) from measured ones on average, and mostly too low.", "formation_energies": "They are VASP's, all lowered by 0.01 eV, which is our DFT code's difference from it on single points at a charge of +1, each with its own elements. That is because VASP's PAW files here are lighter."}, "values": {"host_band_gap_in_HSE06_eV": 1.62, "stable_charges": [1, -1], "transition_levels": [{"charges": "+1/-1", "above_valence_band_eV": null, "below_conduction_band_eV": null}], "formation_energy_with_fermi_level_at_valence_band_top_eV": {"+1": 0.86, "-1": null}, "formation_energy_with_fermi_level_in_mid_gap_eV": 1.67, "growth_for_these_energies": {"favours_the_defect": "most", "chemical_potentials_from_elements_at_0_K_eV": {"I": -1.06, "Se": -0.48}, "in_equilibrium_with": ["the phases into which the crystal would decompose, in its place", "elemental Ge", "I₂ gas at 1000 K and 1 bar", "solid GeSe from Alexandria"]}}, "bader_charges": {"method": "Bader's partition of r²SCAN+rVV10's density in our DFT code, on VASP's structures and spins, in units of e. They are usually much smaller than formal charges.", "by_the_cell's_charge": {"+1": {"guest": -0.32, "atom_that_it_replaces": -0.68, "nearest_neighbours": [{"element": "Ge", "count": 5, "mean_charge": 0.82, "in_the_perfect_crystal": 0.8}]}, "−1": {"guest": -0.37, "atom_that_it_replaces": -0.68, "nearest_neighbours": [{"element": "Ge", "count": 4, "mean_charge": 0.71, "in_the_perfect_crystal": 0.8}]}}}, "second_code": {"method": "Our DFT code repeated the stable states in r²SCAN+rVV10 as single points on VASP's structures and spins, with its own PAW files and its own energies of the elements. It then searched each for a lower electronic state, with the spin free and the atoms held. The structures, the band edges, any change in a larger supercell and any hydrogen-like estimate are taken from the first calculation, so those aren't checked.", "formation_energy_from_the_elements_in_mid_gap": {"VASP_eV": 1.1, "dft_eV": 1.09, "difference_as_percent": -0.5}, "search_by_charge": {"+1": "It found no state more than 0.05 eV lower.", "−1": "It found no state more than 0.05 eV lower."}}}, "HSE06": {"method": {"name": "HSE06 supercell at one k-point, with the atoms relaxed from where r²SCAN+rVV10 left them after a search in PBEsol, and corrected for its size, with r²SCAN+rVV10's changes of energy in a larger supercell of 144 atoms at four k-points", "program": "Our DFT code, after the semilocal runs in VASP 6.6.1, with our own scripts for the search, the relaxations and the size correction", "known_error": "As it's run here, 19 levels of single donors were 0.10 eV from measured ones on average, or 32% of their mean depth. It gave no value for 1 more, which may be the harder ones. The tests of the method as it's run here weren't blind: the calculation, and our rules for which values count, were refined after results on those cases had been seen, though nothing was fitted to them. With an earlier build of VASP, no larger supercell and the atoms held, a blind test missed our pass mark on 20 donors, whose depths were 0.13 eV from measured ones on average (59% of the mean depth)."}, "values": {"host_band_gap_eV": 1.64, "stable_charges": [1, -1], "transition_levels": [{"charges": "+1/-1", "above_valence_band_eV": 1.44, "below_conduction_band_eV": 0.19}]}}, "DD-RSH-CAM": {"method": {"name": "DD-RSH-CAM supercell at one k-point, with the atoms relaxed from where r²SCAN+rVV10 left them after a search in PBEsol, and corrected for its size, with r²SCAN+rVV10's changes of energy in a larger supercell of 144 atoms at four k-points", "program": "Our DFT code, after the semilocal runs in VASP 6.6.1, with our own scripts for the search, the relaxations and the size correction", "known_error": "As it's run here, 20 levels of single donors were 0.15 eV from measured ones on average, or 50% of their mean depth, and mostly too deep. The tests of the method as it's run here weren't blind: the calculation, and our rules for which values count, were refined after results on those cases had been seen, though nothing was fitted to them. With an earlier build of VASP, no larger supercell and the atoms held, a blind test missed our pass mark on 17 donors, whose depths were 0.19 eV from measured ones on average (79% of the mean depth)."}, "values": {"host_band_gap_eV": 1.57, "stable_charges": [1, -1], "transition_levels": [{"charges": "+1/-1", "above_valence_band_eV": 1.4, "below_conduction_band_eV": 0.17}]}}}, "agreement": "The functionals r²SCAN+rVV10, HSE06 and DD-RSH-CAM agree that this defect can turn positive (a donor level) or negative (an acceptor level), and that it is stable at a charge of +1 and −1. A level counts here however deep it is, and needn't dope the crystal. The one level that can be compared is (+1/−1): HSE06 and DD-RSH-CAM put it 88% and 89% of the way up their gaps, and differ by 1% of the gap. Levels that aren't settled in r²SCAN+rVV10 are left out of this comparison, and may differ more. These results aren't independent: the hybrids start from r²SCAN+rVV10's structures and spins, or from each other's, and try no other charge, and r²SCAN+rVV10 takes HSE06's band edges.", "formation_energy_from_the_elements_in_mid_gap": {"about": "The guest comes from its element at 0 K, and any atom that it replaces returns to its own, so no compound limits their chemical potentials. The Fermi level is in the middle of HSE06's gap, and each method has its own lowest charge there. The elements have r²SCAN's structures and magnetic orders in each method, but for weak moments and moves worth under 0.05 eV, and any change that r²SCAN found in a larger supercell is added in each. Unless it's noted otherwise, the r²SCAN and rev-vdW-DF2 values are VASP's, shifted by our DFT code's difference from it on single points in r²SCAN. The HSE06 value comes from the same code and supercells as its levels, with no dispersion forces. The rev-vdW-DF2 value comes from single points in VASP on r²SCAN's structures and spins, at each charge within 0.5 eV of the lowest in r²SCAN. HSE06's and rev-vdW-DF2's formation energies haven't been checked against measurements.", "r²SCAN+rVV10": {"program": "VASP, shifted towards our DFT code", "charge": 1, "energy_eV": 1.09}, "HSE06": {"program": "our DFT code", "charge": 1, "energy_eV": 1.05, "by_charge_with_fermi_level_at_valence_band_top_eV": {"+1": 0.23, "−1": 3.12}}, "rev-vdW-DF2": {"program": "VASP, shifted towards our DFT code", "charge": 1, "energy_eV": 0.94}, "agreement": {"on_the_sign": "they agree", "spread_eV": 0.15, "spread_as_percent_of_the_mean_size": 15}}, "explaining_quantities": {"about": "These are for the first supercell, and the charges that came out stable, except those whose energy is only an estimate. Each functional relaxes from the last one's structure, and stops once it's predicted to gain under 8 meV more (16 in r²SCAN, after its first step), so distances may be a few hundredths of an Å off its own minimum, or still the last one's. One k-point can split bonds that should be equal, by as much as 6% for a soft centre in a narrow gap, and so a splitting of that size doesn't show a real distortion. A guest's move off its site may be false too. Orbitals are Kohn–Sham ones at the supercell's one k-point, which misses the band edges, and count from that functional's own valence-band top with no correction for the cell's charge, so they aren't transition levels. The nearest atoms needn't all be bonded.", "host_band_edges_on_r²SCAN+rVV10's_structure_with_the_mean_potentials_aligned": {"r²SCAN+rVV10": {"valence_band_top_eV": 0.0, "conduction_band_bottom_eV": 1.24}, "HSE06": {"valence_band_top_eV": -0.19, "conduction_band_bottom_eV": 1.43}}, "host_static_permittivity_in_r²SCAN_principal_values": [16.8, 17.2, 20.9], "r²SCAN+rVV10": {"moments_and_shares": "within VASP's atomic spheres", "nearest_atoms_of_the_replaced_atom_Å": {"Ge": [2.54, 2.55, 2.57]}, "by_charge": {"+1": {"nearest_atoms_Å": {"Ge": [2.8, 2.84, 3.15, 3.32, 3.33, 3.47]}, "guest_off_its_site_Å": 0.04, "largest_move_of_a_host_atom_Å": 0.58, "the_cell's_moment_μB": 0, "highest_filled_orbital": {"eV": -0.23, "percent_on_the_guest": 1}, "lowest_empty_orbital": {"eV": 1.3, "percent_on_the_guest": 3}}, "-1": {"is_settled": false, "nearest_atoms_Å": {"Ge": [2.75, 3.14, 3.19, 3.32, 3.38]}, "guest_off_its_site_Å": 0.11, "largest_move_of_a_host_atom_Å": 0.76, "the_cell's_moment_μB": 0, "highest_filled_orbital": {"eV": 0.63, "percent_on_the_guest": 2}, "lowest_empty_orbital": {"eV": 1.28, "percent_on_the_guest": 1}}}}, "HSE06": {"moments_and_shares": "Hirshfeld's and Voronoi's, in our DFT code", "nearest_atoms_of_the_replaced_atom_Å": {"Ge": [2.54, 2.55, 2.56]}, "by_charge": {"+1": {"nearest_atoms_Å": {"Ge": [2.8, 2.83, 3.16, 3.31, 3.32, 3.45]}, "guest_off_its_site_Å": 0.05, "largest_move_of_a_host_atom_Å": 0.59, "the_cell's_moment_μB": 0, "highest_filled_orbital": {"eV": -0.24, "percent_on_the_guest": 0}, "lowest_empty_orbital": {"eV": 1.69, "percent_on_the_guest": 2}}, "-1": {"nearest_atoms_Å": {"Ge": [2.74, 3.15, 3.2, 3.32, 3.36]}, "guest_off_its_site_Å": 0.09, "largest_move_of_a_host_atom_Å": 0.76, "the_cell's_moment_μB": 0, "highest_filled_orbital": {"eV": 0.72, "percent_on_the_guest": 2}, "lowest_empty_orbital": {"eV": 1.69, "percent_on_the_guest": 1}}}}, "DD-RSH-CAM": {"moments_and_shares": "Hirshfeld's and Voronoi's, in our DFT code", "nearest_atoms_of_the_replaced_atom_Å": {"Ge": [2.54, 2.55, 2.57]}, "by_charge": {"+1": {"nearest_atoms_Å": {"Ge": [2.81, 2.84, 3.17, 3.3, 3.32, 3.45]}, "guest_off_its_site_Å": 0.05, "largest_move_of_a_host_atom_Å": 0.59, "the_cell's_moment_μB": 0, "highest_filled_orbital": {"eV": -0.23, "percent_on_the_guest": 0}, "lowest_empty_orbital": {"eV": 1.65, "percent_on_the_guest": 2}}, "-1": {"nearest_atoms_Å": {"Ge": [2.75, 3.16, 3.19, 3.32, 3.36]}, "guest_off_its_site_Å": 0.09, "largest_move_of_a_host_atom_Å": 0.75, "the_cell's_moment_μB": 0, "highest_filled_orbital": {"eV": 0.68, "percent_on_the_guest": 2}, "lowest_empty_orbital": {"eV": 1.64, "percent_on_the_guest": 1}}}}}, "structure": {"host": {"relaxed_in": "r²SCAN+rVV10", "relaxed_by": "our DFT code", "cell": {"a": 5.773, "b": 5.773, "c": 11.269, "alpha": 101.96, "beta": 101.63, "gamma": 101.46}, "sites": [["Ge", "2i", 0.1141, 0.2519, 0.1172], ["Ge", "2i", 0.2436, 0.6238, 0.6297], ["Ge", "2i", 0.2426, 0.8629, 0.371], ["Ge", "2i", 0.3783, 0.2491, 0.8775], ["Se", "2i", 0.299, 0.2985, 0.3499], ["S", "2i", 0.1939, 0.2135, 0.657], ["S", "2i", 0.2077, 0.6946, 0.1495], ["S", "2i", 0.2966, 0.8087, 0.8512]], "starting_structure": "an ordered model of a disordered alloy, made by putting other elements into a structure from the Materials Project or the Crystallography Open Database and relaxing it with the learned potential PET-OMat"}, "defect_in_r²SCAN+rVV10": {"supercell_vectors_Å": [[2.353, -11.303, 0.0], [-11.546, -0.059, -0.001], [-3.515, 2.827, -10.665]], "the_16_nearest_atoms_from_the_guest_by_charge_Å": {"+1": [["Ge", 0.18, -2.79, 0.16], ["Ge", 2.81, 0.37, 0.15], ["Ge", -0.75, 0.55, -3.01], ["Ge", -3.29, 0.37, 0.16], ["Ge", -1.07, 3.15, 0.18], ["Ge", -1.36, 1.03, 3.02], ["S", 2.44, 2.73, -0.1], ["S", 2.92, -0.08, -2.21], ["S", -0.59, 2.87, -2.21], ["S", 0.64, -2.88, -2.2], ["S", -2.19, -2.96, -0.12], ["Se", 1.17, 1.39, 3.22], ["S", -2.98, -0.08, -2.24], ["S", -1.19, -1.38, 3.29], ["Ge", 2.24, -1.75, 2.97], ["S", -3.43, 2.76, -0.12]], "-1, not settled": [["Ge", 0.1, -2.74, 0.19], ["Ge", -0.86, 0.55, -2.97], ["Ge", 3.17, 0.26, 0.29], ["Ge", -1.23, 3.08, 0.2], ["Ge", -3.35, 0.35, 0.2], ["Ge", -1.45, 0.97, 3.03], ["S", 2.9, -0.12, -2.08], ["S", 1.83, 3.13, 0.02], ["S", 0.58, -2.94, -2.15], ["Se", 1.06, 1.37, 3.26], ["S", -0.85, 2.87, -2.2], ["S", -2.28, -2.96, -0.09], ["S", -3.05, -0.11, -2.2], ["S", -1.27, -1.43, 3.3], ["Ge", 2.19, -1.72, 2.79], ["Ge", 1.63, 3.16, -2.31]]}}}, "notes": {"on all the methods": ["Charges from +1 to −1 were calculated, in a supercell of 64 atoms whose images lie 11.5 Å apart. There, at one mean-value k-point, away from Γ, VASP relaxed 30 defect structures with PBEsol, and then, with r²SCAN+rVV10, the best at each charge that the defect held. A relaxation stops, often at its first step in the second functional, once it is predicted to gain under 4 meV more in the first or 8 meV in the second (16 after its first step), and that gain is counted. One that runs out of steps may have up to 50 meV left. The size correction (after Kumagai and Oba) uses a static permittivity of 17 to 21 by axis. Of the structures in PBEsol, 16 began from random distortions, at charges of +1 and −1, and four of these came to no usable end. Where PBEsol left other forms near the best there, the lowest few were relaxed in r²SCAN+rVV10 too. That stage, with its finds carried to nearby charges, lowered the first supercell's own state by 0.46 eV at −1.", "Only the nearest neighbours are listed, so longer bonds may be left out.", "Every value leaves out spin–orbit coupling, which in r²SCAN+rVV10 hardly changes the host's gap.", "The host was relaxed with its symmetry kept. On a coarser k-mesh that both codes took, VASP's gap with the supercell's PAW files differs from our DFT code's in HSE06 by +0.005 eV (+0.3%), and in DD-RSH-CAM by +0.045 eV (+2.9%). The conduction-band bottom is set by our DFT code's gap, so depths below it from VASP's cells would change by as much against VASP's own.", "DD-RSH-CAM's share of exact exchange comes from the electronic permittivity in r²SCAN, and wasn't made self-consistent. Fitted to the screening in the random-phase approximation on r²SCAN's bands, its inverse range is 1.26 Å⁻¹.", "The search can still miss a lower structure. In 91 settled defects of a random sample, twelve further random starting structures at each charge that they held lowered the least energy at some Fermi level by over 0.1 eV in 11, in r²SCAN's first supercell. The median of those falls was 0.4 eV (17% of the gap), and the largest 1.9 eV. Counting unstable charges too, 27 of 424 states fell by over 0.1 eV. This record's values include no such further random structures.", "At a charge of −1, the stage with random starts replaced the search's earlier state, for a gain of under 0.5 eV. That earlier state didn't go on to any larger supercell or hybrid, where it could be the lower. ", "To scale any error here, 0.1 eV is 6.2% of this crystal's gap in HSE06. The tests and other runs of ours that the methods' notes cite mostly used earlier builds of the programs."], "on r²SCAN+rVV10": ["Aligned by the mean electrostatic potential, HSE06's valence-band top lies 0.19 eV below r²SCAN+rVV10's, and its conduction-band bottom 0.19 eV above r²SCAN+rVV10's, whose gap is 1.24 eV with the supercell's settings. Unless it is said below, a deep level stays put while those edges move, so its depth changes by that edge's shift.", "With r²SCAN+rVV10, VASP also relaxed the states that are stable or nearly so in a larger supercell, of 144 atoms whose images lie 15.3 Å apart, and corrected them likewise. That changed their energies by 0.00 eV at +1 and +0.04 eV at −1. In that cell they and the perfect crystal were last relaxed with four k-points in place of one, which by itself changed their energies by up to 0.01 eV. The results include those changes, while the structures are the first cell's. Any other charge takes the change of the nearest one that was repeated. Counting from the valence-band top, the first cell alone gave (+1/−1) at 1.36 eV. Not all of that is settled.", "At a charge of +1, it has 5 Ge at 2.80 to 3.33 Å, where Se had 5 Ge at 2.54 to 3.30 Å. At a charge of −1, it has 4 Ge at 2.75 to 3.32 Å, where Se had 4 Ge at 2.54 to 3.30 Å, and 3 Ge atoms have moved 0.6 to 0.8 Å off their sites.", "These energies put the crystal 27 meV per atom above its competing phases of other formulas, which is within the functional's error, so it is taken as level with them, which narrows the chemical potentials' range or fixes them.", "These numbers aren't settled, and are only for information. With the Fermi level at the valence-band top, the formation energy came out at 3.61 eV at a charge of −1. Counted from the valence-band top, the runs put the level (+1/−1) at 1.38 eV.", "I₂ is taken as no richer than at 1000 K and 1 bar, and all else is at 0 K.", "The energy at a charge of −1 and the levels beside it aren't settled, since they turn on whether one of its orbitals shifts with a band edge from r²SCAN to HSE06.", "The chemical potentials rest on energies at 0 K in r²SCAN+rVV10, by our DFT code, of the elements, the host and any competing phases, each relaxed within its symmetry and searched for lower magnetic states in small cells. Those phases were picked from lists of known and predicted crystals by earlier calculations and learned potentials' estimates, so one may have been missed. Unmeasured cells that seem to be only the host with a little of the guest weren't counted."], "on HSE06": ["Our DFT code then relaxed the perfect cell and two of the defect's structures in HSE06, on the same lattice but without dispersion forces. The perfect cell's atoms moved by up to 0.02 Å, which gained 0.02 eV, and the defect's structures were given the same moves beforehand. The valence-band top and the gap of 1.64 eV are HSE06's by our DFT code for the crystal's own cell, whose atoms were relaxed likewise, but on a k-mesh and with its symmetry kept. That widened the gap by 0.02 eV.", "At each structure's end our DFT code searched for a lower electronic state, with the net spin free. The atoms were held in that search, so it can miss a state that is lower only once they have moved. For the states that count it found none more than 0.03 eV lower.", "With r²SCAN+rVV10, VASP also relaxed the states that are stable or nearly so in a larger supercell, of 144 atoms whose images lie 15.3 Å apart, and corrected them likewise. That changed their energies by 0.00 eV at +1 and +0.04 eV at −1. In that cell they and the perfect crystal were last relaxed with four k-points in place of one, which by itself changed their energies by up to 0.01 eV. HSE06 wasn't run in that cell, and its energies at those charges are given the same changes. Any other charge takes the change of the nearest one that was repeated.", "As the Fermi level rises through the gap, the defect's charge goes from +1 to −1. (+1/−1) lies 1.44 eV above the valence-band top and 0.19 eV below the conduction-band bottom. It takes more than one electron at once (negative U), and there the charge 0 lies 0.16 eV higher by a hydrogen-like estimate.", "Counting from the valence-band top, the study from r²SCAN+rVV10's energies, in HSE06's gap of 1.62 eV on r²SCAN's structure, has (+1/−1) at 1.38 eV. Not all of that study's levels are settled.", "At a charge of +1, it has 5 Ge at 2.80 to 3.32 Å, where Se had 5 Ge at 2.54 to 3.31 Å. At a charge of −1, it has 4 Ge at 2.74 to 3.32 Å, where Se had 4 Ge at 2.54 to 3.31 Å, and 3 Ge atoms have moved 0.6 to 0.8 Å off their sites.", "The defect's own relaxation in HSE06 gained 0.01 eV at +1 and 0.01 eV at −1."], "on DD-RSH-CAM": ["Our DFT code then relaxed the perfect cell and two of the defect's structures in DD-RSH-CAM, on the same lattice but without dispersion forces. The perfect cell's atoms moved by up to 0.01 Å, which gained 0.01 eV, and the defect's structures were given the same moves beforehand. The valence-band top and the gap of 1.57 eV are DD-RSH-CAM's by our DFT code for the crystal's own cell, whose atoms were relaxed likewise, but on a k-mesh and with its symmetry kept. That widened the gap by 0.01 eV. DD-RSH-CAM's share of exact exchange falls from 100% at short range to 9% at long range, which is the inverse of the crystal's electronic permittivity, and is half way between at 0.4 Å.", "At each structure's end our DFT code searched for a lower electronic state, with the net spin free. The atoms were held in that search, so it can miss a state that is lower only once they have moved. For the states that count it found none more than 0.03 eV lower.", "With r²SCAN+rVV10, VASP also relaxed the states that are stable or nearly so in a larger supercell, of 144 atoms whose images lie 15.3 Å apart, and corrected them likewise. That changed their energies by 0.00 eV at +1 and +0.04 eV at −1. In that cell they and the perfect crystal were last relaxed with four k-points in place of one, which by itself changed their energies by up to 0.01 eV. DD-RSH-CAM wasn't run in that cell, and its energies at those charges are given the same changes. Any other charge takes the change of the nearest one that was repeated.", "As the Fermi level rises through the gap, the defect's charge goes from +1 to −1. (+1/−1) lies 1.40 eV above the valence-band top and 0.17 eV below the conduction-band bottom. It takes more than one electron at once (negative U), and there the charge 0 lies 0.14 eV higher by a hydrogen-like estimate.", "Counting from the valence-band top, the study from r²SCAN+rVV10's energies, in HSE06's gap of 1.6 eV, has (+1/−1) at 1.38 eV. That puts (+1/−1) 0.24 eV below HSE06's conduction-band bottom. Not all of that study's levels are settled.", "At a charge of +1, it has 5 Ge at 2.81 to 3.32 Å, where Se had 5 Ge at 2.54 to 3.30 Å. At a charge of −1, it has 4 Ge at 2.75 to 3.32 Å, where Se had 4 Ge at 2.54 to 3.30 Å, and 3 Ge atoms have moved 0.6 to 0.7 Å off their sites.", "The defect's own relaxation in DD-RSH-CAM gained 0.01 eV at +1 and 0.02 eV at −1."]}, "run_times": ["HSE06 single point, with a search for lower states, in our DFT code (64 atoms): 176 s on 8 vCPUs (AMD EPYC).", "HSE06 relaxation, with a search for lower states, in our DFT code, 3 runs (64 atoms): 109 to 480 s each on 8 vCPUs (AMD EPYC).", "HSE06 band edges of the host in our DFT code, 2 runs (16 atoms): 18 to 26 s each on 16 vCPUs (AMD EPYC).", "HSE06 relaxation of the host's own cell in our DFT code (16 atoms): 64 s on 8 vCPUs (Intel Xeon).", "DD-RSH-CAM single point, with a search for lower states, in our DFT code (64 atoms): 337 s on 8 vCPUs (AMD EPYC).", "DD-RSH-CAM relaxation, with a search for lower states, in our DFT code, 3 runs (64 atoms): 144 to 670 s each on 8 vCPUs (AMD EPYC, Intel Xeon).", "DD-RSH-CAM band edges of the host in our DFT code, 2 runs (16 atoms): 22 to 32 s each on 16 vCPUs (AMD EPYC).", "DD-RSH-CAM relaxation of the host's own cell in our DFT code (16 atoms): 215 s on 8 vCPUs (Intel Xeon).", "HSE06 single point of a reference in our DFT code, 2 runs (3 to 4 atoms): 17 s each on 8 vCPUs (AMD EPYC).", "r²SCAN+rVV10 single point, with a search for lower states, in our DFT code, 3 runs (64 atoms): 71 to 154 s each on 8 vCPUs (AMD EPYC, Intel Xeon).", "r²SCAN+rVV10 single point of a reference in our DFT code, 2 runs (3 to 4 atoms): 3 to 4 s each on 8 vCPUs (AMD EPYC)."]}